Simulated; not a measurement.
{"formula": "KSmP4O12", "space_group": "C2/c", "property": "lattice thermal conductivity", "of": {"temperature_K": 600}, "method": {"name": "the phonons' Boltzmann equation with three-phonon, four-phonon and isotope scattering, and wave-like tunnelling between branches, on forces from r²SCAN", "program": "Our DFT code, phono3py 4.13 and FourPhonon 1.3, with our own scripts for the force constants", "known_error": "In our tests near 300 K, some in PBEsol, crystals that were too anharmonic for this method or had imaginary modes came out at 0.3 to 4 times the measured value."}, "notes": ["Wavevectors q are in the reciprocal axes of the conventional cell.", "Our tests of these vibrations against measurement had no crystal with a partly filled 4f shell in the core.", "The remaining notes are on the crystal's structure and ground state.", "Sm is calculated as trivalent, with its 4f electrons held in the core, so their moment and levels are left out. Its PAW file is pslibrary's, regenerated with an added f projector that was set by agreement with VASP.", "Sm's empty 4f level may really lie below the conduction band, and narrow the gap.", "The gap in r²SCAN is usually too narrow, unless a real 4f level lies inside it."], "caution": "Some of these results are doubtful; see the notes after them.", "structure": {"cell": {"a": 7.866, "b": 12.402, "c": 10.566, "beta": 110.7}, "sites": [["K", "4e", 0, 0.1838, 0.25], ["Sm", "4e", 0, 0.8804, 0.25], ["P", "8f", 0.0422, 0.3287, 0.9996], ["P", "8f", 0.2172, 0.4772, 0.4402], ["O", "8f", 0.0595, 0.2437, 0.5974], ["O", "8f", 0.0691, 0.4278, 0.9132], ["O", "8f", 0.0932, 0.3728, 0.4281], ["O", "8f", 0.151, 0.0135, 0.4184], ["O", "8f", 0.2112, 0.2988, 0.1133], ["O", "8f", 0.2192, 0.0259, 0.6757]], "relaxed_in": "r²SCAN", "starting_structure": "a measured one from the Crystallography Open Database"}, "values": {"conductivity_W_per_m_K": null}, "ground_state": {"method": "r²SCAN", "program": "our DFT code", "energy_above_hull_meV_per_atom": 0, "magnetic_order_without_4f_moments": "none"}, "notes_on_the_results": {"notes": ["The conductivity isn't settled, since at 600 K the calculated widths of its phonons are on average 8.4% of their frequencies, and we trust this perturbation theory only up to 8%. The fitted force constants give no imaginary phonon.", "The solution itself came to 0.92 W/(m K), as a mean over directions. That and the figures below may be far off, and count as no values. In our tests, crystals that were too anharmonic mostly came out at 0.4 to 0.9 times their measured conductivities, but CuI at 4 times. The force constants were fitted to the forces in 70 randomly displaced supercells, with Born charges found by perturbation theory in our DFT code with r²SCAN.", "By direction, the solution came to 1.00 W/(m K) along a, 0.90 along b and 0.89 along c.", "The heat capacity is 2.64 MJ/(m³ K). In displacements as large as classical thermal motion's, the cubic forces are 18% of the harmonic ones. The strongest bonds set that figure, which says little of a loosely held atom. Over all the modes, most of which carry little heat, the phonons' widths are on average 8.4% of their frequencies. Four-phonon collisions make 31% of the scattering of those that carry the heat.", "Half of the heat is carried by phonons below 70 cm⁻¹, and nine tenths below 999, in a spectrum that reaches 1350 and whose widest gap runs from 808 to 910. Half is carried by free paths of over 1.5 nm, in modes that hold 1.8% of the heat capacity. Half is carried by phonons that are faster than 2.2 km/s, and half by those that live longer than 0.76 ps. These medians follow whichever modes still carry the heat, so more scattering can raise them.", "By frequency, in steps of 200 cm⁻¹ from zero, the shares of the heat are 70, 7, 10, 2, 0 and 5%, with 5% above 1200. By branch, counted from the lowest at each wavevector, the first 6 carry 5, 8, 11, 16, 12 and 4%, and the other 102 together 44%.", "These are the 8 modes with the largest shares of the heat on this mesh of 150 wavevectors, each with its number of equivalent wavevectors, its frequency, speed and lifetime, and their joint share: branch 4 at q = (0, 0, 1/5), ×2, 35 cm⁻¹, 4.9 km/s, 5.0 ps, 5.2%; branch 4 at q = (0, 1/3, 0), ×2, 36 cm⁻¹, 3.8 km/s, 3.7 ps, 3.6%; branch 1 at q = (1/5, 0, 0), ×2, 28 cm⁻¹, 3.0 km/s, 4.2 ps, 2.3%; branch 2 at q = (0, 1/3, 1/5), ×4, 27 cm⁻¹, 2.2 km/s, 4.4 ps, 2.2%; branch 2 at q = (1/5, 0, 0), ×2, 29 cm⁻¹, 3.2 km/s, 3.6 ps, 2.1%; branch 5 at q = (0, 1/3, 1/5), ×4, 55 cm⁻¹, 4.1 km/s, 1.1 ps, 1.8%; branch 5 at q = (1/5, 1/3, −1/5), ×4, 55 cm⁻¹, 4.1 km/s, 0.98 ps, 1.7%; branch 5 at q = (1/5, 0, −1/5), ×2, 44 cm⁻¹, 4.3 km/s, 1.4 ps, 1.5%. The modes nearest Γ also stand for the longer waves that the mesh misses, so their shares, and those of the lowest frequencies, depend on the mesh. The four-phonon rates are sampled at random, so the lifetime and share of a mode that is scattered mostly that way can be far off.", "It would be 25% higher without four-phonon scattering, the same with one isotope of each element, and the same by relaxation times, which treat every collision as resisting the flow. Tunnelling between modes gives 61% of it, or 0.56 W/(m K), which is left out of the shares of the heat above. Our own correction for the longest sound waves, which phono3py's mesh samples poorly, gives 5% of the conductivity. In grains of 100 nm, whose walls scatter every phonon, it is 0.91 W/(m K), or 99% as much. That includes 0.56 W/(m K) of tunnelling, which was calculated again with the walls' scattering added to the modes' widths. Of the heat in those grains, tunnelling aside, half is carried below 76 cm⁻¹ and nine tenths below 1016, and the lowest three branches carry 23%. With tunnelling, the conductivity within such a grain is 0.99 W/(m K) along a, 0.88 along b and 0.87 along c. Tunnelling isn't calculated again for the mean values without four-phonon scattering and with one isotope of each element, but is held at 0.56 W/(m K).", "By the fitted force constants, the lowest optical mode at Γ is 18 cm⁻¹, with 70% of its kinetic energy on K and 19% on O; and the lowest mode of the waves that double the cell, at q = (0, 0, 1/2), is 26 cm⁻¹, with 68% of its kinetic energy on K and 17% on O. Under 40 cm⁻¹ the fit can be off by tens of cm⁻¹, and can hide a weak instability. A mode can be low because its atoms are heavy, so these shares needn't show which atom is held most loosely.", "At 600 K its phonons are strongly damped. Heat then also shifts their frequencies, which is left out, and can change the value by a third or more. The 4f levels of Sm, which scatter phonons and hold heat in a real crystal, are left out.", "In its harmonic spectrum, by frozen waves, a mode at Γ or on the zone's boundary is too soft, beside the calculation's noise, to be sure of its frequency or that it's real."]}, "run_times": {"this_property": ["Drawing of randomly displaced supercells: 4 s on 4 vCPUs (AMD EPYC).", "Our DFT code, r²SCAN single point, 72 runs: from 10 s (144 atoms, 1 k-point) to 61 s (180 atoms, 6 k-points) on 16 vCPUs (AMD EPYC), summing to 24 min.", "Our DFT code, r²SCAN single point, 2 runs (108 atoms, 1 k-point): 18 to 21 s each on 4 vCPUs (AMD EPYC).", "Our DFT code, r²SCAN DFPT permittivity and Born charges with their ground state (36 atoms, 3×3×3 k-mesh): 3.9 min on 16 vCPUs (AMD EPYC).", "phono3py and FourPhonon, phonon Boltzmann transport with three-phonon scattering and randomly sampled four-phonon processes, after a fit of force constants to given forces (36 atoms, 150 three-phonon q-points): 17 min on 16 vCPUs (AMD EPYC).", "Together these used 12 vCPU-hours."]}}